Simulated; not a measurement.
{"formula": "Sr2TiO4", "space_group": "I4/mmm", "property": "an insulator's gap by GW with its levels iterated, and r²SCAN's screening held", "method": {"name": "evGW₀, starting from the crystal as relaxed in r²SCAN", "program": "VASP 6.6.1; our DFT code", "as_run": ["evGW₀, by VASP on top of our DFT code's G₀W₀, on the structure that r²SCAN relaxed in our DFT code, without spin–orbit coupling or phonons. The levels in G are iterated, while the orbitals and the screening stay r²SCAN's."], "by_quantity": ["band gap, least direct gap: evGW₀"], "in_general": "The quasiparticle levels are put back into the Green's function until they reproduce themselves, while the orbitals and the screening stay r²SCAN's. That suits s and p semiconductors, and fails where r²SCAN's bands are poor. Spin–orbit coupling and phonons are left out. On nine simple solids it missed measured gaps, with phonons' effect removed, by 0.1 eV on average and 0.4 at worst. Those tests extrapolated the basis, where this calculation takes our DFT code's correction for it, and their errors needn't hold where compact d or f levels form a band edge. Our DFT code calculates the first step and VASP the further cycles. Our own scripts extrapolate the first step in k-points, apply our DFT code's correction for the incomplete basis, add the cycles' change, and interpolate onto denser bands."}, "notes": ["evGW₀, by VASP on top of our DFT code's G₀W₀, on the structure that r²SCAN relaxed in our DFT code, without spin–orbit coupling or phonons. The levels in G are iterated, while the orbitals and the screening stay r²SCAN's."], "caution": "Some of these results are doubtful; see the notes after them.", "structure": {"cell": {"a": 3.889, "c": 12.586}, "sites": [["Sr", "4e", 0, 0, 0.3547], ["Ti", "2a", 0, 0, 0], ["O", "4c", 0, 0.5, 0], ["O", "4e", 0, 0, 0.1578]], "relaxed_in": "r²SCAN", "starting_structure": "a measured one from the Crystallography Open Database"}, "values": {"band_gap_by_evGW₀_in_eV": 4.25, "least_direct_gap_by_evGW₀_in_eV": 4.53}, "notes_on_the_results": {"notes": ["Band gap by evGW₀: 4.25 eV, indirect, from the zone-boundary point k = (0.5, 0.5, 0) to Γ. The least direct gap is 4.53 eV, at Γ. Here k is in the reciprocal axes of the conventional cell.", "Between the two edge states r²SCAN gives a gap of 2.42 eV, one step of GW from it gives 3.79 and evGW₀ gives 4.25.", "One step keeps only the share Z of the correction, 0.74 at the top and 0.76 at the bottom.", "Convergence: the first step is our DFT code's, extrapolated in its k-mesh, and with that program's own correction for its incomplete basis, which VASP's cycles lack. What the cycles add to it is VASP's, on 32 k-points with the screening cut off at 100 eV. The numerical error is about ±0.26 eV, its largest part from the first step. That error's share from the basis isn't measured for this crystal, but is taken as 40% of G₀W₀'s correction for it, and at least 0.25 eV, with more for the cycles.", "The compact d levels of Ti converge very slowly with the basis in GW, so where they form a band edge, the gap rests on our DFT code's correction for that basis, and may be off by a few tenths of an eV. But its accuracy isn't established for Ti, where the error may be larger."], "on_the_method": {"caveats": ["The compact d levels of Ti converge very slowly with the basis in GW, so where they form a band edge, the gap rests on our DFT code's correction for that basis, and may be off by a few tenths of an eV. But its accuracy isn't established for Ti, where the error may be larger.", "The numerical error is about ±0.26 eV, its largest part from the first step. That error's share from the basis isn't measured for this crystal, but is taken as 40% of G₀W₀'s correction for it, and at least 0.25 eV, with more for the cycles."], "uncertainty_of_the_calculation": {"band gap": "0.26 eV"}}}, "run_times": {"this_calculation": ["Our DFT code, G₀W₀@r²SCAN quasiparticle energies with their ground state, 2 runs (7 atoms, 244 bands, 100 eV screening cutoff): 31 s (32 k-points) and 85 s (75 k-points) on 4 vCPUs (AMD EPYC).", "Our DFT code, G₀W₀@r²SCAN quasiparticle energies without the basis correction, with their ground state (7 atoms, 75 k-points, 244 bands, 100 eV screening cutoff): 56 s on 4 vCPUs (Intel Xeon).", "Our DFT code, G₀W₀@r²SCAN quasiparticle energies with the basis correction, with their ground state (7 atoms, 75 k-points, 174 bands, 101 eV screening cutoff): 88 s on 4 vCPUs (Intel Xeon).", "Our DFT code, r²SCAN single point with band energies (7 atoms, 100 k-points, bands at 11 k-points): 3 s on 4 vCPUs (Intel Xeon)."]}}